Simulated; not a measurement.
{"material": "amorphous LaAlO₃", "defect": "H in place of O", "method": "These results are calculated by density functional theory, in the hybrid HSE06 unless a key names another functional. The film is modelled by 6 periodic cells, with no surface, which were chosen from 8 for a low energy and a wide gap. First the learned potential PET-MAD-S 1.6 quenched them from the melt at about 60 K/ps, with springs to keep hot anions from pairing. r²SCAN then aged each by keeping whichever of over 100 local disturbances lowered it, and r²SCAN+rVV10 relaxed it to zero stress. Plain r²SCAN then relaxed its atoms once more. Each site is a random O atom of a cell. The film only relaxes about the defect, and isn't melted or annealed with it, so an impurity that was there during growth may be bonded otherwise. Our plane-wave PAW DFT code relaxed each charge at fixed volume and spin, first in r²SCAN (500 eV) from distorted starts and from the neighbouring charges' structures, and then in HSE06 (450 eV) from the best of those, at the k-point (¼, ¼, ¼), with Γ too for the band edges. Spin–orbit coupling and zero-point motion are left out. Charged cells have Kumagai and Oba's correction, and vertical levels that of Gake et al., both in our own code, with the film's dielectric constants from perturbation theory in r²SCAN, at Γ in one to three of its cells.", "known_error": "In our tests, mostly on vacancies, H and main-group guests in oxides and nitrides, a site's thermodynamic level in HSE06 moved by 0.05 eV in VASP at the same structures (root mean square), by 0.2 in a cell four times as large, and by 0.2 with 60% more starts, which moved a mean of six sites by 0.1. Most hardly moved, and a few by 1 eV or more. Those starts moved HSE06's vertical levels by 0.4 eV, and formation energies in both HSE06 and r²SCAN by 0.2, apart from two sites in Si₃N₄. Where we compared them, HSE06's gaps of such cells lay from about 1.5 eV under measured ones (SiO₂ and AlN) to about 1 over (Nb₂O₅), so whether a level near an edge is in a real film's gap isn't settled.", "check_against_measurements": "In HSE06, eleven vertical levels in amorphous oxides were 0.9 eV from measured absorption, photoemission and detrapping energies (root mean square), which misses our bar of 0.6, though an absorption also has the attraction that these leave out. The error in a change was 1.2 eV, against 2.1 for predicting none. HSE06's thermodynamic levels in two silicate glasses failed against redox potentials in melts: under 80% of pairs were in order, and changes were worse than predicting none. A melt compensates each charge and these cells don't, and the errors follow the defect's charge, by about 1 eV for each unit.", "definitions": "A level is the Fermi level at which two relaxed charges are equal in energy, whatever barrier lies between them. A vertical level keeps the atoms of its first charge, and has no attraction between electron and hole. Each method's edges are its own highest filled and lowest empty levels of the same cell with nothing added. They can be tail states, and they and the film's own traps can lie on the miscoordinated atoms that a fast quench leaves. U is the level at which a charge gains an electron less that at which it loses one. It is given only at sites where every carrier is on or beside the defect, so its mean needn't be the difference of the mean levels. A carrier counts as spread if under about half of it lies in a sphere of 15 atoms' volume. So small a cell can't hold a shallow, hydrogen-like state. A state with no unpaired electron is spin-restricted. Each method has its own state of each charge, which is the lowest that it found, except that one with a spread carrier has to be 0.7 eV lower to count, and one with a carrier trapped elsewhere 0.5 eV. Charges that weren't tried can be lower, as the film itself can trap further carriers. A bond is any contact within 0.45 Å of the covalent radii's sum that no third atom bridges at over 80°. Formation energies have the Fermi level at the method's own valence edge, and exchange atoms with H₂ molecules and O₂ molecules. They leave out what the glass itself gained, where undoing the defect shows a gain. An atom's spin or share is that in its Voronoi cell.", "charges_tried": ["+1", "0", "−1"], "site": "6 of 6", "place_angstrom": [2.74, 9.44, 9.84], "bonds_of_the_O_that_was_there_in_r2scan": "Al at 1.74, La at 2.36, La at 2.42, La at 2.94 Å", "the_host_cells_atoms_by_number_of_bonds_in_r2scan": {"Al": {"4": 16, "5": 5}, "La": {"6": 9, "7": 7, "8": 5}, "O": {"3": 21, "4": 41, "5": 1}}, "structure_before_relaxing_made_from_the_r2scan_host": {"lattice_angstrom": [[11.279, -0.109, -0.594], [-0.114, 11.239, 0.121], [-0.589, 0.108, 11.997]], "positions_angstrom": {"Al1": [9.94, 8.57, 10.46], "Al2": [1.31, 3.86, 5.98], "Al3": [10.45, 3.43, 3.3], "Al4": [5.85, 9.24, 1.19], "Al5": [0.14, 8.69, 5.21], "Al6": [9.59, 3.07, 6.33], "Al7": [3.1, 6.09, 8.29], "Al8": [7.46, 5.96, 12.18], "Al9": [9.51, 1.26, 1.74], "Al10": [6.97, 2.63, 9.95], "Al11": [7.73, 1.95, 4.01], "Al12": [1.02, 6.56, 10.64], "Al13": [4.09, 8.03, -1.28], "Al14": [3.2, 5.83, 5.51], "Al15": [5.57, 4.39, 4.13], "Al16": [6.9, 6.48, 2.33], "Al17": [8.65, 10.23, 0.07], "Al18": [3.39, 0.26, 1.31], "Al19": [0.38, 6.06, 7.49], "Al20": [2.9, 1.43, 7.67], "Al21": [5.07, 5.32, 10.15], "La22": [3.29, 6.24, 1.86], "La23": [3.0, 9.24, 7.44], "La24": [2.47, 3.36, 10.62], "La25": [6.49, 8.39, 9.4], "La26": [5.67, 3.47, 7.23], "La27": [9.36, 8.52, 7.25], "La28": [5.06, 0.09, 10.19], "La29": [9.08, 5.77, 5.07], "La30": [-0.38, 6.76, 2.0], "La31": [3.41, 9.26, 3.7], "La32": [6.19, -0.03, 6.46], "La33": [8.96, 0.56, 8.91], "La34": [5.91, 2.95, 1.12], "La35": [8.55, 9.72, 3.63], "La36": [10.47, 3.39, 11.4], "La37": [0.28, 0.66, 5.88], "La38": [0.44, 10.24, 2.09], "La39": [1.14, 11.13, 10.22], "La40": [2.35, 2.95, 2.93], "La41": [5.87, 7.34, 5.69], "La42": [8.49, 5.42, 9.06], "O43": [10.05, 6.24, 7.57], "O44": [7.8, 10.11, 7.71], "O45": [4.28, 4.52, 11.52], "O46": [10.02, 9.05, 0.05], "O47": [1.57, 4.68, 1.62], "O48": [5.45, 8.87, -0.49], "O49": [0.56, 2.77, 4.67], "O50": [4.42, 1.54, 6.82], "O51": [6.34, 4.17, 9.41], "O52": [10.55, 2.68, 1.72], "O53": [10.29, 0.15, 2.89], "O54": [5.69, 7.78, 2.22], "O55": [6.78, 5.72, 3.92], "O56": [6.08, 1.93, 11.24], "O57": [4.24, 6.98, 9.54], "O58": [7.68, 0.33, 4.65], "O59": [6.68, 1.51, 8.58], "O60": [2.32, 4.55, 4.65], "O61": [10.34, 9.75, 5.46], "O62": [2.46, 0.36, 2.83], "O63": [4.8, 9.48, 5.58], "O64": [2.11, 10.65, 0.44], "O65": [7.03, 6.85, 7.61], "O66": [8.15, 7.94, 5.11], "O67": [3.2, 1.43, 9.42], "O68": [1.76, 11.21, 7.68], "O69": [3.74, 1.91, 0.81], "O70": [6.9, 5.05, 1.28], "O71": [7.93, 1.84, 2.27], "O72": [5.0, 10.03, 8.38], "O73": [-0.17, 7.5, 11.46], "O74": [1.76, 8.05, 2.31], "O75": [3.71, 7.02, 6.89], "O76": [9.73, 0.44, 0.22], "O77": [6.35, 2.88, 4.53], "O78": [10.95, 4.28, 6.1], "O79": [9.6, 5.23, -0.3], "O80": [10.29, 5.15, 3.21], "O81": [9.19, 2.9, 4.52], "O82": [7.48, 9.91, 1.35], "O83": [4.47, 4.18, 2.79], "O84": [6.51, 6.32, 10.75], "O85": [10.36, 9.87, 9.31], "O86": [1.48, 6.78, 8.87], "O87": [7.29, 10.44, 10.52], "O88": [0.49, 1.96, 10.84], "O89": [10.61, 8.47, 3.05], "O90": [1.66, 9.57, 5.23], "O91": [8.7, 2.83, 9.94], "O92": [10.01, 1.5, 6.92], "O93": [2.48, 7.03, 11.57], "O94": [4.65, 10.42, 1.75], "O95": [8.7, 7.77, 9.56], "O96": [3.88, 4.6, 8.82], "O97": [0.07, 7.25, 6.17], "O98": [4.83, 4.97, 5.63], "O99": [0.63, 4.86, 10.64], "O100": [8.22, 4.0, 6.88], "O101": [8.39, 7.03, 1.53], "O102": [3.68, 6.97, 4.21], "O103": [1.99, 5.31, 6.94], "O104": [1.78, 2.51, 6.96], "H105": [2.74, 9.44, 9.84]}}, "gap_in_hse06_ev": 5.2, "gap_in_r2scan_ev": 4.15, "levels": [{"charges": "+1/0", "above_valence_edge_in_hse06_ev": 4.65, "below_conduction_edge_in_hse06_ev": 0.55, "above_valence_edge_in_r2scan_ev": 3.82, "notes_on_hse06": ["Here a carrier lies mainly on the film's atoms beyond the defect's first neighbours at charge 0, in a trap that the film has anyway or that the defect made."]}, {"charges": "0/−1", "above_valence_edge_in_hse06_ev": 4.43, "below_conduction_edge_in_hse06_ev": 0.77, "above_valence_edge_in_r2scan_ev": 3.74, "notes_on_hse06": ["Here a carrier lies mainly on the film's atoms beyond the defect's first neighbours at charge 0 and −1, in a trap that the film has anyway or that the defect made."]}, {"charges": "+1/−1", "above_valence_edge_in_hse06_ev": 4.54, "below_conduction_edge_in_hse06_ev": 0.66, "above_valence_edge_in_r2scan_ev": 3.78, "notes_on_hse06": ["Here a carrier lies mainly on the film's atoms beyond the defect's first neighbours at charge −1, in a trap that the film has anyway or that the defect made."]}], "states_in_hse06": [{"charge": "+1", "unpaired_electrons": 0, "lowest_of_the_charges_tried_at_fermi_levels": "below 4.54 eV", "formation_energy_in_hse06_ev": 1.08, "formation_energy_in_r2scan_ev": 2.02, "correction_included_in_hse06_ev": 0.07, "bonds_of_the_added_H": "Al at 1.66, La at 2.57, La at 2.60 Å", "unpaired_electrons_tried_in_either_method": [0], "starts": {"HSE06": 1, "r²SCAN": 8}, "largest_force_ev_per_angstrom": 0.016, "relaxed_positions_of_atoms_that_moved_over_0.15_angstrom": {"O47": [1.66, 4.53, 1.59], "O72": [4.84, 10.04, 8.47], "H105": [2.64, 9.2, 9.89]}}, {"charge": "0", "unpaired_electrons": 1, "carriers": "some trapped elsewhere in the film", "formation_energy_in_hse06_ev": 5.72, "formation_energy_in_r2scan_ev": 5.84, "bonds_of_the_added_H": "Al at 1.65, La at 2.55, La at 2.56 Å", "atoms_with_most_spin": [{"atom": "La40", "spin": 0.26, "from_the_added_atom_angstrom": 7.4, "bonds": "O at 2.35, O at 2.43, O at 2.44, O at 2.48, O at 2.55, O at 3.08 Å"}, {"atom": "La36", "spin": 0.2, "from_the_added_atom_angstrom": 6.9, "bonds": "O at 2.36, O at 2.36, O at 2.46, O at 2.46, O at 2.46, O at 2.93 Å"}, {"atom": "La24", "spin": 0.16, "from_the_added_atom_angstrom": 5.5, "bonds": "O at 2.25, O at 2.35, O at 2.35, O at 2.58, O at 2.61, O at 3.08 Å"}], "other_minima": [{"uncorrected_energy_over_this_in_hse06_ev": 0.17, "unpaired_electrons": 1}, {"uncorrected_energy_over_this_in_hse06_ev": 0.7, "unpaired_electrons": 1}], "unpaired_electrons_tried_in_either_method": [1], "starts": {"HSE06": 3, "r²SCAN": 13}, "largest_force_ev_per_angstrom": 0.029, "relaxed_positions_of_atoms_that_moved_over_0.15_angstrom": {"Al10": [7.07, 2.73, 9.88], "Al18": [3.49, 0.16, 1.17], "La28": [5.16, 0.3, 10.32], "La33": [9.11, 0.65, 8.98], "O47": [1.37, 5.01, 1.84], "O56": [6.35, 2.05, 11.27], "O62": [2.57, 0.5, 2.66], "O69": [4.25, 1.43, 0.23], "O72": [4.83, 10.08, 8.53], "O74": [1.8, 8.2, 2.35], "O88": [-0.01, 1.64, 10.52], "O91": [8.78, 2.96, 9.82], "O94": [4.66, 10.28, 1.84], "O99": [0.74, 4.76, 10.73], "H105": [2.63, 9.12, 9.86]}}, {"charge": "−1", "unpaired_electrons": 0, "carriers": "some trapped elsewhere in the film", "lowest_of_the_charges_tried_at_fermi_levels": "above 4.54 eV", "formation_energy_in_hse06_ev": 10.16, "formation_energy_in_r2scan_ev": 9.57, "correction_included_in_hse06_ev": 0.17, "bonds_of_the_added_H": "La at 2.40, La at 2.42, La at 2.63 Å", "shortest_new_or_shortened_unbridged_contacts_between_the_films_cations": ["Al13–La23 at 3.34 Å", "Al13–La39 at 3.65 Å"], "trapped_pairs": [{"what": "a pair of electrons", "mainly_on": [{"atom": "Al13", "share": 0.42, "from_the_added_atom_angstrom": 3.8, "bonds": "O at 1.78, O at 1.83, O at 1.88, La at 3.34, La at 3.65 Å"}, {"atom": "La39", "share": 0.11, "from_the_added_atom_angstrom": 2.6, "bonds": "O at 2.29, O at 2.35, O at 2.35, H at 2.63, O at 2.63, O at 2.70, Al at 3.65 Å"}]}], "other_minima": [{"uncorrected_energy_over_this_in_hse06_ev": 0.4, "unpaired_electrons": 2}], "unpaired_electrons_tried_in_either_method": [0, 2], "starts": {"HSE06": 2, "r²SCAN": 21}, "largest_force_ev_per_angstrom": 0.028, "relaxed_positions_of_atoms_that_moved_over_0.15_angstrom": {"Al13": [3.99, 8.18, -1.36], "La27": [9.58, 8.63, 7.33], "O50": [4.53, 1.66, 6.82], "O65": [6.87, 6.69, 7.68], "O68": [1.96, 11.29, 7.58], "O85": [10.26, 10.0, 9.54], "H105": [0.62, 9.27, 8.3]}}]}